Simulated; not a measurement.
{"material": "amorphous Si₈₀Mg₂₀ oxynitride with 16% N", "nominal_atomic_percent": {"Mg": 7.5, "N": 10.0, "O": 52.5, "Si": 30.0}, "how_its_cells_were_made": "The learned potential PET-MAD-S 1.6 cooled 6 melts of about 100 atoms (starting temperature 3900 to 4300 K) at 85 to 94 K/ps, with its pressure corrected to DFT's, to 45% of their starting temperature, and then to 300 K in a few ps. VASP, in r²SCAN+rVV10 without spin, then relaxed each glass's atoms and volume at 0 K. Springs kept the hot anions from pairing. So fast a quench leaves more disorder than a real glass has, and the composition may really crystallise or unmix.", "cell": "Number 2 of 6. One cell's values scatter about the glass's.", "atoms_in_the_cell": {"Mg": 8, "N": 10, "O": 53, "Si": 30}, "structure": {"method": "A learned potential's quench, last relaxed in r²SCAN+rVV10 by our DFT code.", "cubic_cell_side_angstrom": 10.952, "positions_angstrom": {"Mg": [[6.75, 1.94, 5.06], [9.46, 1.08, 0.19], [1.06, 6.08, 8.62], [0.55, 9.97, 5.15], [9.53, 1.74, 4.71], [7.1, 3.49, 10.37], [1.61, 5.09, 5.46], [10.8, 4.44, 3.2]], "N": [[3.56, 2.77, 10.5], [2.86, 0.51, 1.11], [2.26, 7.75, 8.24], [8.66, 6.87, 6.19], [0.55, 9.68, 9.23], [8.95, 9.11, 8.07], [2.57, 0.54, 9.19], [5.11, 7.48, 10.17], [5.22, 3.24, 5.42], [0.72, 7.1, 10.34]], "O": [[4.74, 10.36, 10.29], [7.61, 2.63, 8.81], [7.24, 5.61, 10.38], [3.17, 8.34, 5.5], [4.1, 2.66, 2.21], [8.11, 2.38, 0.79], [2.73, 1.94, 5.89], [10.82, 5.96, 4.41], [0.35, 5.81, 6.86], [3.78, 10.13, 3.58], [7.95, 4.52, 7.02], [10.05, 3.37, 8.02], [7.95, 0.65, 4.01], [8.27, 9.6, 5.6], [8.39, 2.16, 6.21], [5.04, 7.83, 3.54], [9.4, 3.02, 3.19], [4.19, 2.49, 7.93], [2.93, 5.23, 0.26], [8.84, 0.06, 9.51], [5.47, 4.22, 0.84], [4.22, 9.57, 7.6], [0.04, 8.1, 1.92], [10.26, 10.66, 1.24], [1.86, 10.08, 6.81], [5.17, 0.84, 6.18], [5.55, 9.14, 1.36], [7.08, 9.3, 10.21], [9.21, 6.89, 0.56], [6.7, 3.05, 2.91], [6.64, 10.46, 7.82], [10.82, 0.47, 7.72], [0.4, 5.48, 1.45], [1.3, 9.97, 3.05], [5.58, 9.44, 5.44], [8.31, 4.77, 1.69], [1.65, 2.85, 8.34], [6.84, 6.87, 1.81], [5.02, 4.89, 9.39], [10.59, 8.29, 5.96], [1.62, 3.22, 1.31], [7.42, 9.04, 3.15], [2.52, 9.14, 10.77], [1.07, 3.49, 4.46], [6.15, 5.81, 5.53], [9.89, 9.77, 3.7], [4.9, 4.95, 3.38], [6.61, 6.58, 7.99], [2.29, 1.38, 3.4], [0.67, 4.45, 9.95], [10.85, 1.96, 10.22], [0.35, 0.99, 5.03], [3.45, 5.34, 5.6]], "Si": [[10.81, 6.98, 0.78], [4.28, 2.25, 6.32], [10.34, 6.57, 5.81], [8.47, 3.08, 7.56], [8.17, 3.21, 2.17], [10.79, 9.66, 2.3], [2.96, 2.24, 1.12], [2.9, 8.74, 7.09], [10.06, 10.27, 8.67], [2.62, 10.9, 2.73], [5.53, 8.97, 10.69], [5.27, 3.73, 2.43], [1.56, 8.37, 9.69], [7.29, 5.92, 6.67], [1.42, 4.62, 0.46], [3.17, 10.61, 10.58], [7.69, 9.94, 8.91], [9.0, 8.5, 6.5], [4.22, 4.36, 10.68], [5.41, 10.31, 6.81], [1.59, 1.99, 4.73], [0.21, 3.02, 9.13], [5.94, 6.31, 9.45], [4.87, 4.86, 5.06], [7.87, 6.09, 0.87], [4.35, 8.91, 4.51], [3.01, 2.18, 8.98], [6.21, 8.2, 2.47], [8.28, 10.04, 4.04], [1.34, 10.82, 8.21]]}}, "density": {"method": "The volume that VASP's r²SCAN+rVV10 gave after the learned potential's quench.", "known_error": "It was 4% from the measured density (root mean square) in 45 oxide glasses and dense films.", "g_per_cm3": 2.56}, "thermal_conductivity": {"method": "Calculated by the harmonic theory of Allen and Feldman, in r²SCAN+rVV10 without spin, by our plane-wave PAW DFT code. That relaxed the cell's atoms again at its volume, to 0.003 eV/Å, and found its force constants by perturbation theory, at 500 eV and Γ. They were interpolated to 4×4×4 wavevectors, with the long-ranged forces of the Born charges. A mode's diffusivity sums its couplings to the others by the heat flux, and we gave that sum's delta function a Gaussian's standard deviation of 1.5 meV, which is four spacings of the lower half of the modes. The modes have Bose–Einstein statistics, and the structure is frozen at every temperature. Anharmonicity, the long free paths of sound waves, any electrons' heat and a film's interfaces are left out.", "known_error": "It usually reads low, and it failed its check on films. For about 55 bulk oxide glasses at room temperature, it gave a median 0.8 of the measured value, and 0.65 to 1.1 for eight in ten. About a quarter of those were measured as diffusivities, which we multiplied by our own heat capacities. For 19 oxide and nitride films the median was 0.8 too, but that range was 0.5 to 1.6, and it predicted the changes between one laboratory's films no better than assuming none. In–Zn and In–Ga–Zn oxides read 0.45 to 0.75, and no oxide of Hf or Zr could be checked. Other temperatures are nearly unchecked, and the cold values can be much lower still, as Si₃N₄'s was at 100 K.", "at_300_k_w_per_m_k": 1.03, "along_x_y_and_z_at_300_k_w_per_m_k": [1.14, 0.923, 1.03], "by_temperature_w_per_m_k": {"100 K": 0.487, "150 K": 0.699, "200 K": 0.847, "250 K": 0.952, "300 K": 1.03, "400 K": 1.14, "500 K": 1.2, "600 K": 1.24}}, "dielectric_response": {"method": "Perturbation theory in r²SCAN+rVV10 by our DFT code, on a shifted 2×2×2 mesh, with the ions' part from the harmonic modes at Γ. One soft mode can dominate that part in a cell.", "known_error": "These weren't themselves checked against measurements. In 356 oxide cells both constants were a median 2% above those of a method in VASP, whose static constant erred by about 25% against measured oxides. That one was 1.6 to 1.8 times too high for five of nine films with much La or Zr, and only 0.4 to 0.6 of the four highest measured constants, those of Nb₂O₅, SrTa₂O₆, LaLuO₃ and a bismuth borate.", "electronic_dielectric_constant": 2.56, "static_dielectric_constant": 5.62, "mean_born_charges_e": {"Mg": 2.04, "N": -2.01, "O": -1.72, "Si": 3.15}}, "run_times": ["r²SCAN+rVV10 relaxation, perturbation theory with a field and Allen–Feldman sums in our DFT code (101 atoms): 437 s on 16 vCPUs (AMD EPYC)."]}